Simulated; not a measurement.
{"formula": "CsNpTiTe5", "space_group": "Pmma", "property": "band gap", "method": {"name": "HSE06, without phonons or spin–orbit coupling", "program": "dft", "known_error": "In our tests HSE06 left no gap in two magnets that are measured to have one of about 1 eV or more."}, "notes": ["The calculation keeps the crystal's symmetry, so it could miss a gap that needs orbitals or charges to order, or atoms to pair.", "The remaining notes are on the crystal's structure and ground state.", "A partly filled 5f shell has several states in r²SCAN, and a calculation can end in one that is up to 0.1 eV per atom above the lowest, with another gap and another ranking of the magnetic orders. In our tests, r²SCAN's volumes for metals with moments on uranium, plutonium or americium ran from 6% too small to 15% too large.", "The ground state's moments on neptunium are the spins alone, without the orbital moments that spin–orbit coupling brings. The real moments on neptunium, and their order, may be quite different, and in many such metals they vanish.", "DFT can miss strong correlation in the 5f bands of neptunium, so the real states at the Fermi level may be quite different.", "r²SCAN+rVV10 can give a metal moments that are too large, or that the real one lacks, and can choose the wrong order."], "caution": "The crystal's structure or ground state is in some doubt; see the notes after the results.", "structure": {"cell": {"a": 6.136, "b": 8.308, "c": 10.685}, "sites": [["Cs", "2e", 0.25, 0, 0.2135], ["Np", "2f", 0.25, 0.5, 0.6666], ["Ti", "2b", 0, 0.5, 0], ["Te", "2f", 0.25, 0.5, 0.2166], ["Te", "4h", 0, 0.2429, 0.5], ["Te", "4k", 0.25, 0.2583, 0.8936]], "relaxed_in": "r²SCAN+rVV10", "starting_structure": "a guess, made by putting other elements into another crystal's structure, and relaxing or resizing it with learned potentials"}, "values": {"band_gap_eV": 0.0}, "ground_state": {"method": "r²SCAN+rVV10", "program": "dft", "energy_above_hull_meV_per_atom": 0, "band_gap_eV": 0.0, "band_gap_with_spin_orbit_eV": 0.0, "magnetic_order": "antiferromagnetic", "kind_of_order_is_decided_in_this_method": false}, "notes_on_the_results": {"notes": ["The remaining notes are on the crystal's structure and ground state.", "The magnetic order is undecided, since the lowest states are too close to rank with confidence."]}, "run_times": {"this_property": ["HSE06 single point with band energies, 2 runs (32 atoms, 4 k-points, bands at 10 k-points, spin-polarised): 40 to 46 min each on 32 vCPUs (Intel Xeon).", "PBEsol+U single point, with its SCF unconverged, 2 runs (32 atoms, 4 k-points, spin-polarised): 6.1 to 10 min each on 4 vCPUs (Intel Xeon).", "PBEsol+U single point (32 atoms, 4 k-points, spin-polarised): 8.1 min on 16 vCPUs (Intel Xeon).", "PBEsol+U single point, 6 runs (32 atoms, 4 k-points, spin-polarised): 83 to 97 s each on 4 vCPUs (Intel Xeon), summing to 9.0 min.", "PBEsol+U search for the lowest filling of the orbitals (32 atoms, 4 k-points, spin-polarised, light settings): 12 min on 16 vCPUs (Intel Xeon).", "Together these used 53 vCPU-hours."]}}